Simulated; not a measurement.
{"property": "the formation energy and dipole of a step, from a vicinal face", "crystal": "NiSi₂, in the fluorite structure", "terrace": "(111)", "step": "the open step along [11-2]", "vicinal_face": "(375)", "PBEsol_sizes_ang": {"terraces' width": 9.53, "step's period": 6.6, "step's height": 3.11}, "series": ["The open step along [11-2] on NiSi₂(111), by the terraces' width", "The open step along [11-2] between (111) terraces, on the (375) faces of fluorite crystals, by the crystal"], "method": "Plane-wave PAW DFT in VASP 6.6.1, in r²SCAN+rVV10, PBEsol, RPBE and LDA, with the datasets Si and Ni (made for PBE), a cutoff of 400 eV and 0.3 eV of first-order Methfessel–Paxton smearing, from which the energies are extrapolated to none. In rVV10, b is 11.95. PBEsol relaxed the atoms, keeping their symmetry, until no force passed 0.009 eV/Å, with rough real-space projectors and 12 k-points in the whole zone. Each method's energy is a single point on that structure, stretched to the method's own bulk lattice, on 60 k-points in PBEsol and as dense a mesh in the others. Each slab's energy includes a small correction for the truncation of its Ewald sum. The runs have no spin. There is no spin–orbit, zero-point or thermal term. No reconstruction was tried, though some real faces and edges have one.", "definitions": "A vicinal face is a regular staircase of terraces and steps, each one layer high. The step's energy is the face's energy less that of its terraces, for each period or length of step, so it includes the steps' interaction at this spacing. The terraces' part is read from a straight line through the energies of relaxed flat slabs of 3 to 8 layers, whose single points have 841 k-points, at as many Ni atoms for the area projected on the terrace. That fit, and the mean that gives the terrace's work function, weight the thicker slabs more. A layer is the three atomic planes Si–Ni–Si, and the terrace ends in a whole one. The edge can end at different rows of atoms, and 3 such endings are given, from the lowest in PBEsol up. Each is the one that lacks fewest neighbours for its composition, of those in which each of the layer's planes ends in a whole row. Compositions that are off by 1.5 atoms or more in each period weren't tried, nor edges with a singly bonded atom. No edge with partly filled rows or swapped atoms was tried. An edge with more or less Si has an energy that depends on the chemical potentials. It's given midway between the limits that the pure elements set at 0 K, and at each limit, though other compounds may narrow that range. The dipole is the fall in the work function from the flat terrace's, times the face's area for each period of step and the vacuum's permittivity, and is positive with its positive end outward. Each slab was cut from the bulk crystal with a centre of inversion, so that its two faces are alike, and no atom is held. Lengths are in Å, and atoms are listed from the outermost in. Neighbours are those within 2.80 Å as cut. An atom's move and the mean change in its distances to them are from the slab as cut. Its d centre is the mean energy of its filled d states, relative to the Fermi level.", "known_errors": "This method missed our check against 13 measured step energies, some of which are free energies at high temperature. r²SCAN+rVV10's median error was 17% (PBEsol 11%, LDA 14%, RPBE 41%), within our mark of 20%, but only 61% of clearly different pairs came in the right order, where we asked for 80%. Its eight values on Cu, Ag, Pt and Pb were all within 20%, and two on TiN(100) within 31%. On Nb(110) it was five times the measured value, whose surface probably held oxygen. Its dipoles were 28% under the measured one on Cu(111), and 76% under on Pt(111). In PBEsol tests, steps' energies on Cu(111), Cu(100), Ru(0001), Mo(110) and Ir(111) stayed within ±1.5% in slabs 16 to 24 Å thick. Al's were up to 17% higher at 18 Å than at 24 Å with a denser k-mesh and wider smearing, and their dipoles were up to 3.5 times as large, or of the other sign. From 24 to 36 Å, four of Al's then stayed within ±3%, though their dipoles still moved by 10 to 28%. One on Ir(110) varied by ±9% from 18 to 30 Å, one on Pb(100) by ±10% from 18 to 24 Å, and one on Pb(111) by ±13% from 18 to 36 Å. On wide terraces of Cu and Ag, a k-mesh 1.7 times as dense each way moved them by 1 to 3%. Relaxing in each method moved those on Cu, Ru, Mo and TiN(100) by at most 0.5%. None of 13 steps found a lower structure when shaken in a cell twice as long.", "endings": [{"ending": "the first, in which the atom with fewest neighbours is Si, with 5, and each period has 1 more Si atom than the crystal and its terraces would have", "step_energy_meV_per_period": {"r²SCAN+rVV10": 1266, "PBEsol": 1184, "RPBE": 1048, "LDA": 1226}, "step_energy_meV_per_ang": {"r²SCAN+rVV10": 192.2, "PBEsol": 179.4, "RPBE": 156.3, "LDA": 186.6}, "agreement": "The methods agree on its sign, and their range is 18% of their mean.", "step_energy_at_the_Ni-rich_limit_meV_per_period": {"r²SCAN+rVV10": 1537, "PBEsol": 1523, "RPBE": 1282, "LDA": 1571}, "step_energy_at_the_Si-rich_limit_meV_per_period": {"r²SCAN+rVV10": 994, "PBEsol": 846, "RPBE": 814, "LDA": 880}, "changes_in_PBEsol's_energy_per_period_in_numerical_checks": {"a slab about 13 Å thick in place of 18": "-10 meV (1%)", "a k-mesh about 1.25 times as coarse each way": "+1 meV (0%)", "the two flat slabs of the nearest thicknesses in place of the line through all": "-33 meV (3%)"}, "trial_with_spin": "In r²SCAN+rVV10, on the relaxation's k-mesh and begun with 1 μB on each transition-metal atom, the thinner slab kept no moment over 0.05 μB.", "vicinal_face's_surface_energy_J_per_m2": {"r²SCAN+rVV10": 1.597, "PBEsol": 1.452, "RPBE": 1.096, "LDA": 1.518}, "vicinal_face's_work_function_eV": {"r²SCAN+rVV10": 4.83, "PBEsol": 4.73, "RPBE": 4.62, "LDA": 4.87}, "step_dipole_debye_per_period": {"r²SCAN+rVV10": -0.274, "PBEsol": -0.279, "RPBE": -0.25, "LDA": -0.288}, "change_in_PBEsol's_dipole_on_the_thinner_slab": "-0.055 debye (20%)", "in_PBEsol": {"missing_neighbours_per_period_beyond_the_terraces'": 4.0, "fall_in_the_step's_energy_by_relaxation_meV_per_period": 362, "slab": {"face": "(375)", "atoms": {"Si": 58, "Ni": 28}, "thickness_in_the_terrace's_layers": 5.6, "cell_ang": [[6.603, 0.0, 0.0], [1.101, 10.027, 0.0], [0.0, 0.0, 29.5]], "upper_face's_atoms_that_lack_neighbours": ["Si at 4.96 4.24 23.24; 5 neighbours; moved by +0.01 +0.08 -0.24; bonds -2.9%", "Si at 1.66 2.44 22.73; 6 neighbours; moved by +0.00 +0.08 -0.15; bonds -1.6%", "Ni at 2.78 4.48 22.58; 6 neighbours; moved by +0.03 +0.07 -0.16; bonds -1.4%; d centre -2.89 eV", "Si at 3.84 6.57 22.47; 6 neighbours; moved by -0.01 +0.11 -0.13; bonds -2.5%", "Si at 4.94 0.55 22.21; 6 neighbours; moved by -0.01 +0.00 -0.08; bonds -1.6%", "Si at 0.53 4.72 22.11; 8 neighbours; moved by -0.03 +0.07 +0.11; bonds +0.1%", "Ni at 6.05 2.57 22.06; 7 neighbours; moved by -0.01 -0.03 -0.09; bonds -0.9%; d centre -3.19 eV", "Si at 2.78 8.66 21.71; 7 neighbours; moved by +0.02 -0.10 +0.00; bonds -0.5%", "Ni at 2.73 0.74 21.53; 7 neighbours; moved by -0.02 -0.04 -0.03; bonds -0.4%; d centre -3.21 eV", "Si at 5.98 6.90 21.29; 8 neighbours; moved by -0.07 -0.05 +0.18; bonds +1.1%", "Ni at 7.15 8.92 20.98; 7 neighbours; moved by -0.01 -0.08 +0.02; bonds -0.1%; d centre -3.17 eV"]}}}, {"ending": "the second, in which the atom with fewest neighbours is Si, with 5, and each period has no excess of either element", "step_energy_meV_per_period": {"r²SCAN+rVV10": 1170, "PBEsol": 1200, "RPBE": 916, "LDA": 1251}, "step_energy_meV_per_ang": {"r²SCAN+rVV10": 177.7, "PBEsol": 181.7, "RPBE": 136.5, "LDA": 190.5}, "agreement": "The methods agree on its sign, and their range is 30% of their mean.", "changes_in_PBEsol's_energy_per_period_in_numerical_checks": {"a slab about 13 Å thick in place of 18": "-12 meV (1%)", "a k-mesh about 1.25 times as coarse each way": "+2 meV (0%)", "the two flat slabs of the nearest thicknesses in place of the line through all": "-41 meV (3%)"}, "trial_with_spin": "In r²SCAN+rVV10, on the relaxation's k-mesh and begun with 1 μB on each transition-metal atom, the thinner slab kept no moment over 0.05 μB.", "vicinal_face's_surface_energy_J_per_m2": {"r²SCAN+rVV10": 1.574, "PBEsol": 1.455, "RPBE": 1.065, "LDA": 1.525}, "vicinal_face's_work_function_eV": {"r²SCAN+rVV10": 4.92, "PBEsol": 4.82, "RPBE": 4.67, "LDA": 4.98}, "step_dipole_debye_per_period": {"r²SCAN+rVV10": -0.427, "PBEsol": -0.439, "RPBE": -0.345, "LDA": -0.482}, "change_in_PBEsol's_dipole_on_the_thinner_slab": "-0.024 debye (5%)", "in_PBEsol": {"missing_neighbours_per_period_beyond_the_terraces'": 4.0, "fall_in_the_step's_energy_by_relaxation_meV_per_period": 363, "slab": {"face": "(375)", "atoms": {"Si": 58, "Ni": 29}, "thickness_in_the_terrace's_layers": 5.8, "cell_ang": [[6.603, 0.0, 0.0], [1.101, 10.027, 0.0], [0.0, 0.0, 28.9]], "upper_face's_atoms_that_lack_neighbours": ["Si at 3.31 3.32 22.71; 6 neighbours; moved by +0.01 +0.05 -0.18; bonds -2.0%", "Ni at 4.34 5.37 22.54; 5 neighbours; moved by -0.06 +0.06 -0.20; bonds -2.7%; d centre -2.49 eV", "Si at 5.43 7.41 22.50; 5 neighbours; moved by -0.07 +0.04 -0.09; bonds -2.6%", "Si at 6.59 1.47 22.21; 6 neighbours; moved by -0.01 +0.03 -0.09; bonds -1.4%", "Ni at 1.12 3.51 22.01; 6 neighbours; moved by +0.02 +0.00 -0.13; bonds -1.8%; d centre -2.89 eV", "Si at 2.15 5.61 21.94; 7 neighbours; moved by -0.05 +0.05 -0.05; bonds -1.2%", "Si at 4.42 9.54 21.72; 7 neighbours; moved by +0.02 -0.13 +0.03; bonds -0.4%", "Ni at 4.38 1.61 21.51; 7 neighbours; moved by -0.02 -0.08 -0.04; bonds -0.4%; d centre -3.11 eV", "Si at 5.51 3.73 21.49; 9 neighbours; moved by +0.00 -0.02 +0.09; bonds +0.0%", "Si at 1.05 7.77 21.30; 8 neighbours; moved by -0.05 -0.08 +0.19; bonds +1.6%", "Ni at 2.20 9.81 20.97; 7 neighbours; moved by -0.01 -0.09 +0.01; bonds +0.1%; d centre -3.10 eV"]}}}, {"ending": "the third, in which the atom with fewest neighbours is Ni, with 4, and each period has 1 fewer Si atom than the crystal and its terraces would have", "step_energy_meV_per_period": {"r²SCAN+rVV10": 1336, "PBEsol": 1388, "RPBE": 951, "LDA": 1469}, "step_energy_meV_per_ang": {"r²SCAN+rVV10": 203.0, "PBEsol": 210.2, "RPBE": 141.9, "LDA": 223.7}, "agreement": "The methods agree on its sign, and their range is 40% of their mean.", "step_energy_at_the_Ni-rich_limit_meV_per_period": {"r²SCAN+rVV10": 1065, "PBEsol": 1050, "RPBE": 717, "LDA": 1124}, "step_energy_at_the_Si-rich_limit_meV_per_period": {"r²SCAN+rVV10": 1608, "PBEsol": 1726, "RPBE": 1186, "LDA": 1814}, "changes_in_PBEsol's_energy_per_period_in_numerical_checks": {"a slab about 13 Å thick in place of 18": "-16 meV (1%)", "a k-mesh about 1.25 times as coarse each way": "+4 meV (0%)", "the two flat slabs of the nearest thicknesses in place of the line through all": "-49 meV (4%)"}, "trial_with_spin": "In r²SCAN+rVV10, on the relaxation's k-mesh and begun with 1 μB on each transition-metal atom, the thinner slab kept no moment over 0.05 μB.", "vicinal_face's_surface_energy_J_per_m2": {"r²SCAN+rVV10": 1.614, "PBEsol": 1.501, "RPBE": 1.073, "LDA": 1.578}, "vicinal_face's_work_function_eV": {"r²SCAN+rVV10": 4.67, "PBEsol": 4.59, "RPBE": 4.45, "LDA": 4.75}, "step_dipole_debye_per_period": {"r²SCAN+rVV10": 0.017, "PBEsol": -0.032, "RPBE": 0.061, "LDA": -0.096}, "change_in_PBEsol's_dipole_on_the_thinner_slab": "-0.045 debye (140%)", "in_PBEsol": {"missing_neighbours_per_period_beyond_the_terraces'": 4.0, "fall_in_the_step's_energy_by_relaxation_meV_per_period": 365, "slab": {"face": "(375)", "atoms": {"Ni": 30, "Si": 58}, "thickness_in_the_terrace's_layers": 6.0, "cell_ang": [[6.603, 0.0, 0.0], [1.101, 10.027, 0.0], [0.0, 0.0, 29.5]], "upper_face's_atoms_that_lack_neighbours": ["Si at 4.91 4.11 23.32; 6 neighbours; moved by -0.04 -0.06 -0.16; bonds -1.9%", "Ni at 5.83 6.12 23.14; 4 neighbours; moved by -0.23 -0.11 -0.19; bonds -4.8%; d centre -2.29 eV", "Si at 1.63 2.40 22.76; 6 neighbours; moved by -0.02 +0.05 -0.13; bonds -1.9%", "Ni at 2.75 4.41 22.60; 6 neighbours; moved by +0.00 +0.00 -0.14; bonds -1.8%; d centre -2.89 eV", "Si at 3.72 6.56 22.52; 7 neighbours; moved by -0.13 +0.10 -0.08; bonds -0.7%", "Si at 4.93 0.53 22.19; 6 neighbours; moved by -0.03 -0.02 -0.10; bonds -1.9%", "Si at 0.54 4.64 22.08; 9 neighbours; moved by -0.01 -0.01 +0.08; bonds -0.2%", "Ni at 6.03 2.53 22.07; 7 neighbours; moved by -0.03 -0.06 -0.08; bonds -1.2%; d centre -3.24 eV", "Si at 2.74 8.66 21.72; 7 neighbours; moved by -0.01 -0.10 +0.01; bonds -0.5%", "Ni at 2.72 0.73 21.52; 7 neighbours; moved by -0.03 -0.05 -0.03; bonds -0.6%; d centre -3.24 eV", "Si at 6.00 6.94 21.11; 9 neighbours; moved by -0.06 +0.00 +0.00; bonds -0.3%", "Ni at 7.14 8.95 20.94; 7 neighbours; moved by -0.01 -0.05 -0.03; bonds -0.7%; d centre -3.25 eV"]}}}], "terrace's_surface_energy_J_per_m2": {"r²SCAN+rVV10": 1.356, "PBEsol": 1.226, "RPBE": 0.894, "LDA": 1.282}, "terrace's_work_function_eV": {"r²SCAN+rVV10": 4.68, "PBEsol": 4.57, "RPBE": 4.48, "LDA": 4.7}, "crystal's_formation_energy_eV_per_formula_unit": {"r²SCAN+rVV10": -1.09, "PBEsol": -1.35, "RPBE": -0.94, "LDA": -1.38}, "bulk_lattices_ang": {"r²SCAN+rVV10": {"a": 5.376}, "PBEsol": {"a": 5.392}, "RPBE": {"a": 5.476}, "LDA": {"a": 5.363}}, "doubts": ["Some of these results are doubtful; see the notes after them."], "notes_on_the_results": {"doubts": ["Of the third ending: The thinner slab moves PBEsol's dipole of -0.032 debye by 0.045, so the dipoles are only rough."]}, "run_times": ["r²SCAN+rVV10 fit of a bulk lattice, in VASP, 3 runs (1 to 3 atoms): 257 to 470 s each on 16 vCPUs (AMD EPYC).", "PBEsol fit of a bulk lattice, in VASP, 3 runs (1 to 3 atoms): 43 to 123 s each on 16 vCPUs (AMD EPYC).", "RPBE fit of a bulk lattice, in VASP, 3 runs (1 to 3 atoms): 58 to 82 s each on 16 vCPUs (AMD EPYC, Intel Xeon).", "LDA fit of a bulk lattice, in VASP, 3 runs (1 to 3 atoms): 60 to 122 s each on 16 vCPUs (AMD EPYC, Intel Xeon).", "PBEsol relaxation of a slab, in VASP, 6 runs (62 to 88 atoms): 1,005 to 2,175 s each on 32 vCPUs (AMD EPYC, Intel Xeon).", "r²SCAN+rVV10 single point of a slab, in VASP, 6 runs (62 to 88 atoms): 490 to 12,986 s each on 32 vCPUs (AMD EPYC).", "PBEsol relaxation of a slab, in VASP, 6 runs (9 to 24 atoms): 129 to 945 s each on 16 vCPUs (AMD EPYC).", "r²SCAN+rVV10 single point of a slab, in VASP, 7 runs (9 to 24 atoms): 321 to 1,868 s each on 16 vCPUs (AMD EPYC, Intel Xeon).", "PBEsol single point of a slab, in VASP, 9 runs (62 to 88 atoms): 1,982 to 3,845 s each on 32 vCPUs (AMD EPYC, Intel Xeon).", "PBEsol single point of a slab, in VASP, 6 runs (9 to 24 atoms): 83 to 506 s each on 16 vCPUs (AMD EPYC, Intel Xeon).", "RPBE single point of a slab, in VASP, 3 runs (86 to 88 atoms): 3,372 to 4,701 s each on 32 vCPUs (AMD EPYC, Intel Xeon).", "RPBE single point of a slab, in VASP, 6 runs (9 to 24 atoms): 113 to 579 s each on 16 vCPUs (AMD EPYC, Intel Xeon).", "LDA single point of a slab, in VASP, 3 runs (86 to 88 atoms): 3,563 to 5,244 s each on 32 vCPUs (AMD EPYC).", "LDA single point of a slab, in VASP, 6 runs (9 to 24 atoms): 104 to 566 s each on 16 vCPUs (AMD EPYC)."]}